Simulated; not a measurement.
{"formula": "Y3Rh2Ir", "space_group": "P4/mmm", "property": "optical response and colour of a metal", "method": {"name": "r²SCAN", "program": "dft", "known_error": "In our tests on 21 metals, its reflectance near 633 nm missed the measured one by 4 percentage points in the median, but by 19 to 28 in copper, TiN and AuAl₂, and in an earlier test by 38 in VN."}, "notes": ["The spectrum is that of independent particles, without local fields or spin–orbit coupling. The free electrons' damping isn't calculated, but taken as 0.1 eV. The transitions between bands are smeared by 0.1 eV, and their lifetimes, which would smooth peaks and dips, are left out.", "A reflectance is a flat surface's at normal incidence, and the colour is that of its mirror reflection in daylight. They and ε are means over polarisations. The film is free-standing and has that mean ε, and the sunlight is AM1.5G. The sphere is far smaller than the wavelength, and a value for a range is a mean over photon energy. The dip is the lowest clear local minimum from 390 to 750 nm, and its place is only rough.", "These are the figures of the magnetic order that is given, and can change much with that order. The plasma energy and colour can be far off if the moments are false.", "The lowest plasmon is taken as the first energy at which ε₁ rises through zero with an ε₂ under 2, or under 5 if that zero is sharp. The strongest peak of energy loss can lie far higher. Over 8 eV ε₁ often grazes zero, so the plasmon can be many eV wide, and another zero could have counted. Its energy hasn't been tested against measurement."], "caution": "The crystal's structure or ground state is in some doubt; see the notes after the results.", "values": {"unscreened_plasma_energy_of_free_electrons_eV": 3.93, "least_unscreened_plasma_energy_over_polarisations_eV": 3.67, "polarisation_of_plasmon_and_onset": "along c", "lowest_plasmon_eV": 10.6, "interband_onset_eV": null, "reflectance_percent": {"450 nm": 31, "550 nm": 48, "633 nm": 60, "650 nm": 62}, "permittivity_at_633_nm": {"ε1": -6.5, "ε2": 9.5}, "dip_in_reflectance": {"wavelength_nm": 480, "reflectance_percent": 31}, "interband_ε2": {"0.5 eV": 94, "0.75 eV": 59, "1 eV": 37, "1.25 eV": 23, "1.5 eV": 16, "2 eV": 9.0, "3 eV": 8.7, "5 eV": 11}, "plasmonic_quality_−ε1/ε2_at_633_nm": 0.68, "colour_CIELAB": {"L*": 75, "a*": 6, "b*": 20, "C*": 21}, "sunlight_absorbed_by_an_opaque_piece_percent": 38, "daylight_through_a_10_nm_film_percent": 47, "width_of_hyperbolic_range_eV": 0.0, "absorption_of_a_small_sphere_in_water_um2_per_um3": {"400 to 700 nm": 24, "700 to 1350 nm": 5.2}, "mean_interband_ε2_from_800_to_2500_nm": 41}, "structure": {"cell": {"a": 3.408, "c": 10.31}, "sites": [["Y", "1a", 0, 0, 0], ["Y", "2g", 0, 0, 0.3344], ["Rh", "2h", 0.5, 0.5, 0.1651], ["Ir", "1d", 0.5, 0.5, 0.5]], "relaxed_in": "r²SCAN", "starting_structure": "a calculated one from the Alexandria database"}, "ground_state": {"method": "r²SCAN", "program": "dft", "energy_above_hull_meV_per_atom": 11, "magnetic_order": "ferromagnetic", "kind_of_order_is_decided_in_this_method": false}, "notes_on_the_results": {"notes": ["The free electrons' plasma energy is 3.93 eV (3.7 across c and 4.4 along c). The plasmon is given for light polarised along c, where the crystal conducts best. That polarisation's ε₁ first rises through zero at 2.45 eV, but with an ε₂ of 5.8 that is too damped to count as a plasmon. The lowest zero that is sharp, or has little loss, is the plasmon at 10.60 eV.", "Up to 8 eV, the mean ε₂ of the transitions between bands has a local peak of 13 at 4.4 eV. For light polarised along c, the ε₂ of the transitions between bands is already over 1 at 0.3 eV, the lowest energy that is looked at, so no onset is given. A clear window, in which it stays under 1 just above the plasmon, is looked for only where the plasmon lies under 5 eV.", "Between 0.5 and 5 eV, a small sphere of it in water absorbs with its most prominent peak at 2.38 eV, where its cross-section for each volume is 35 μm² per μm³ and ε is −1.2 + 6.2i for the polarisation that absorbs most. By 5 eV that cross-section has risen further, to 51. The sphere's plasmon needs ε₁ near −3.5 and a small ε₂.", "From 4.69 eV to 4.76 eV, ε₁ is negative for one polarisation and positive for another. But to count as hyperbolic it has to be larger in size than ε₂ in both, and no such range is 0.05 eV wide. Within that stretch it comes nearest at 4.73 eV, where ε is −0.42 + 13i across c and 0.47 + 13i along c.", "The remaining notes are on the crystal's structure and ground state.", "The crystal lies 11 meV per atom above another structure of this formula, one from Alexandria in space group P-3m1.", "The magnetic order is undecided, since the lowest states are too close to rank with confidence. DFT often gives a metal weak moments that the real one lacks, so this one's may not be real."]}, "run_times": {"this_property": ["r²SCAN single point with independent-particle optics (6 atoms, 800 k-points, 400-point k-mesh for the optics, 108 bands, k·p interpolation between the k-points, spin-polarised): 2.8 min on 4 vCPUs (Intel Xeon)."]}}